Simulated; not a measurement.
{"formula": "Zr5AuZn4", "space_group": "P4/mmm", "property": "orbital make-up of the electronic states", "method": {"name": "r²SCAN, with Löwdin's projections of the states", "program": "our DFT code", "known_error": "In our tests on 61 crystals, our DFT code and VASP agreed within 0.05 eV on a centre and 1 point on a share nine times in ten, but another choice of orbitals often changes a share by 10 to 60% of itself, and typically moves a centre by 0.1 eV, or by 0.3 for an early metal's d and 0.7 for a metal's p."}, "notes": ["Our DFT code projects the states on free atoms' orbitals, made orthogonal by Löwdin's method, and our own script averages over energy, so counts and shares are approximate.", "A shell's centre is the mean energy of the middle 80% of its filled states, over all its element's atoms, and its marks are the means around their 10% and 90% points. Its count includes its share of the bonds, so a formally empty shell has one too.", "In our tests against measurement (in arXiv:1505.05245 and arXiv:2007.11150), r²SCAN put the d states of Zn and Cd 1.6 to 3.2 eV too high.", "Energies are from the Fermi level, and states are counted down to −12 eV, or −17 for Zr 4d and Zn 3d. A shell may have gaps between its marks, so its centre is a mean and needn't be a level. Weight in a distant band can pull a mark far out, and the centre too.", "Densities of states are of both spins, and are converged to about 5%, except beside narrow peaks and in dips. Those at the Fermi level are averaged over about 0.1 eV, so beside a steep edge they take in its tail.", "The rest of the states lies in shells that aren't named, such as most elements' outer s, or in no orbital, as between the atoms. Most metals' empty p shells aren't projected on, so their neighbours' counts and shares take in part of that weight.", "These states are calculated without spin–orbit coupling, which would split Au 5d."], "values": {"filled_shells": {"Zr 4d": {"electrons_per_atom": 3.4, "centre_eV": -1.85, "lower_mark_eV": -5.3, "upper_mark_eV": -0.4}, "Au 5d": {"electrons_per_atom": 9.5, "centre_eV": -5.19, "lower_mark_eV": -6.0, "upper_mark_eV": -3.8}, "Zn 3d": {"electrons_per_atom": 9.9, "centre_eV": -7.38, "lower_mark_eV": -7.5, "upper_mark_eV": -7.2}}, "states_at_the_fermi_level_per_eV_per_atom": 0.4, "mean_states_per_eV_per_atom_in_ranges_from_the_fermi_level": {"−1.5 to 0 eV": 0.75, "−0.3 to 0 eV": 0.62, "0 to 0.3 eV": 0.49, "0 to 1.5 eV": 0.75}, "shares_at_the_fermi_level_percent": {"Zr 4d": 74, "Au 5d": 3, "Zn 3d": 1, "the rest": 22}, "states_at_the_fermi_level_per_eV_per_atom_of_its_element": {"Zr 4d": 0.59, "Au 5d": 0.14, "Zn 3d": 0.007}}, "structure": {"cell": {"a": 3.311, "c": 17.016}, "sites": [["Zr", "1a", 0, 0, 0], ["Zr", "2g", 0, 0, 0.196], ["Zr", "2g", 0, 0, 0.393], ["Au", "1d", 0.5, 0.5, 0.5], ["Zn", "2h", 0.5, 0.5, 0.0981], ["Zn", "2h", 0.5, 0.5, 0.2946]], "relaxed_in": "r²SCAN", "starting_structure": "a calculated one from the Alexandria database"}, "ground_state": {"method": "r²SCAN", "program": "our DFT code", "energy_above_hull_meV_per_atom": 28, "magnetic_order": "none"}, "notes_on_the_results": {"notes": ["Within 1.5 eV of the Fermi level the density of states, per eV and atom and averaged over about 0.1 eV, is highest (1.07) at −0.70 eV. It stays above half of that from −2.33 to −0.12 eV, which reaches beyond those 1.5 eV. Within 1.5 eV of the Fermi level it is lowest (0.40) at the Fermi level."]}, "run_times": {"this_property": ["Our DFT code, r²SCAN single point with density of states (10 atoms, 363 k-points, 1,600-point k-mesh for the density of states): 19 s on 16 vCPUs (AMD EPYC)."]}}